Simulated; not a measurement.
{"formula": "Sc3Al2", "space_group": "P4_2/mnm", "property": "orbital make-up of the electronic states", "method": {"name": "r²SCAN, with Löwdin's projections of the states", "program": "our DFT code", "known_error": "In our tests on 61 crystals, our DFT code and VASP agreed within 0.05 eV on a centre and 1 point on a share nine times in ten, but another choice of orbitals often changes a share by 10 to 60% of itself, and typically moves a centre by 0.1 eV, or by 0.3 for an early metal's d and 0.7 for a metal's p."}, "notes": ["Our DFT code projects the states on free atoms' orbitals, made orthogonal by Löwdin's method, and our own script averages over energy, so counts and shares are approximate.", "A shell's centre is the mean energy of the middle 80% of its filled states, over all its element's atoms, and its marks are the means around their 10% and 90% points. Its count includes its share of the bonds, so a formally empty shell has one too.", "Energies are from the Fermi level, and states are counted down to −17 eV. A shell may have gaps between its marks, so its centre is a mean and needn't be a level. Weight in a distant band can pull a mark far out, and the centre too.", "Densities of states are of both spins, and are converged to about 5%, except beside narrow peaks and in dips. Those at the Fermi level are averaged over about 0.1 eV, so beside a steep edge they take in its tail.", "The rest of the states lies in shells that aren't named, such as most elements' outer s, or in no orbital, as between the atoms. Most metals' empty p shells aren't projected on, so their neighbours' counts and shares take in part of that weight.", "The d shell of Sc is wide enough to take in part of the neighbours' states, so its weight in the filled states and at the Fermi level can be too high."], "caution": "The crystal's structure or ground state is in some doubt; see the notes after the results.", "values": {"filled_shells": {"Sc 3d": {"electrons_per_atom": 1.8, "centre_eV": -1.14, "lower_mark_eV": -3.7, "upper_mark_eV": -0.2}, "Al 3p": {"electrons_per_atom": 2.6, "centre_eV": -2.14, "lower_mark_eV": -5.0, "upper_mark_eV": -0.6}}, "states_at_the_fermi_level_per_eV_per_atom": 0.7, "mean_states_per_eV_per_atom_in_ranges_from_the_fermi_level": {"−1.5 to 0 eV": 0.84, "−0.3 to 0 eV": 0.93, "0 to 0.3 eV": 0.8, "0 to 1.5 eV": 0.88}, "shares_at_the_fermi_level_percent": {"Sc 3d": 78, "Al 3p": 12, "the rest": 10}, "states_at_the_fermi_level_per_eV_per_atom_of_its_element": {"Sc 3d": 0.91, "Al 3p": 0.22}}, "structure": {"cell": {"a": 7.726, "c": 7.105}, "sites": [["Sc", "4d", 0, 0.5, 0.25], ["Sc", "4f", 0.1508, 0.1508, 0], ["Sc", "4g", 0.299, 0.701, 0], ["Al", "8j", 0.3777, 0.3777, 0.2029]], "relaxed_in": "r²SCAN", "starting_structure": "a calculated one from the Alexandria database"}, "ground_state": {"method": "r²SCAN", "program": "our DFT code", "energy_above_hull_meV_per_atom": 32, "magnetic_order": "antiferromagnetic"}, "notes_on_the_results": {"notes": ["Within 1.5 eV of the Fermi level the density of states, per eV and atom and averaged over about 0.1 eV, is highest (1.15) at +0.60 eV. Within 1.5 eV of the Fermi level it is lowest (0.63) at −1.15 eV.", "The remaining notes are on the crystal's structure and ground state.", "Learned potentials relaxed some other structures of this formula and put them higher, and DFT didn't calculate them, so one may still be lower.", "DFT often gives a metal weak moments that the real one lacks, so this one's may not be real."]}, "run_times": {"this_property": ["Our DFT code, r²SCAN single point with density of states, with its SCF unconverged (40 atoms, 80 k-points, 360-point k-mesh for the density of states, spin-polarised): 10 min on 16 vCPUs (Intel Xeon).", "Our DFT code, r²SCAN single point with density of states (40 atoms, 80 k-points, 360-point k-mesh for the density of states, spin-polarised): 11 min on 32 vCPUs (Intel Xeon).", "Together these used 8.3 vCPU-hours."]}}